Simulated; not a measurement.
{"formula": "NaMnBrCl2", "space_group": "Cmcm", "property": "band gap", "method": {"name": "HSE06, without phonons or spin–orbit coupling", "program": "dft"}, "notes": ["Excitations within a partly filled d shell can absorb light far below this gap.", "Coordinates of k are in the reciprocal axes of the conventional cell.", "The remaining notes are on the crystal's structure and ground state.", "r²SCAN+U can choose the wrong magnetic order, or give one to a crystal that really has none."], "values": {"band_gap_eV": 4.8, "gap_type": "direct", "valence_top_at": "zone-boundary point k = (0, 1, 0.5)", "conduction_bottom_at": "zone-boundary point k = (0, 1, 0.5)", "least_direct_gap_eV": 4.8, "sizes_of_the_largest_moments_within_atomic_spheres_μB": {"Mn": 4.52}}, "structure": {"cell": {"a": 3.739, "b": 12.509, "c": 9.926}, "sites": [["Na", "4c", 0, 0.2341, 0.25], ["Mn", "4a", 0, 0, 0], ["Br", "4c", 0, 0.9134, 0.25], ["Cl", "8f", 0, 0.3697, 0.5647]], "relaxed_in": "r²SCAN+U (U = 1.7 eV on Mn)", "starting_structure": "a calculated one from the Alexandria database"}, "ground_state": {"method": "r²SCAN+U", "program": "dft", "energy_above_hull_meV_per_atom": 32, "band_gap_eV": 4.07, "magnetic_order": "antiferromagnetic"}, "notes_on_the_results": {"notes": ["The conduction bands are as low at the zone-boundary point k = (0, 1, 0), to within 0.01 eV."], "on_the_method": {"known_error": "We have no test on such salts of divalent manganese, and in our tests on ten ionic halides without moments, to which it gave 4 to 6 eV, HSE06 was 1.1 to 2.6 eV narrower than the measured band gap."}}, "run_times": {"this_property": ["HSE06 single point with band energies (10 atoms, 24 k-points, bands at 6 k-points, spin-polarised): 19 s on 16 vCPUs (Intel Xeon)."]}}